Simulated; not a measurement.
{"formula": "TlGa2F9", "space_group": "P321", "property": "band gap", "method": {"name": "HSE06, without phonons or spin–orbit coupling, but for the values that name the coupling", "program": "dft"}, "notes": ["The change that spin–orbit coupling makes to the gap is from HSE06 made self-consistent with it."], "structure": {"cell": {"a": 4.96, "c": 7.144}, "sites": [["Tl", "1a", 0, 0, 0], ["Ga", "2d", "1/3", "2/3", 0.35], ["F", "3f", 0.6265, 0, 0.5], ["F", "6g", 0.0343, 0.3533, 0.1928]], "relaxed_in": "r²SCAN", "starting_structure": "a calculated one, made by putting other elements into a structure from the Materials Project or the Crystallography Open Database and relaxing it with the learned potential PET-OMat"}, "values": {"band_gap_eV": 5.32, "gap_type": "indirect", "valence_top_at": "L", "conduction_bottom_at": "Γ", "least_direct_gap_eV": 5.44, "least_direct_gap_at": "Γ", "band_gap_with_spin_orbit_eV": 5.31, "least_direct_gap_with_spin_orbit_eV": 5.41}, "ground_state": {"method": "r²SCAN", "program": "dft", "energy_above_hull_meV_per_atom": 25, "band_gap_eV": 3.9, "band_gap_with_spin_orbit_eV": 3.9, "magnetic_order": "none"}, "notes_on_the_results": {"on_the_method": {"known_error": "In our tests on ten ionic halides to which it gave 4 to 6 eV, HSE06 was 1.1 to 2.6 eV narrower than the measured band gap."}}, "run_times": {"this_property": ["HSE06 single point with band energies, 2 runs (12 atoms, 36 k-points): 6 s (bands at 1 k-point) and 15 s (bands at 3 k-points) on 16 vCPUs.", "HSE06+SOC single point with band energies (12 atoms, 36 k-points, bands at 1 k-point): 2.0 min on 16 vCPUs (Intel Xeon).", "Together these used 37 vCPU-minutes."]}}